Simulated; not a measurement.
{"formula": "C8H7N3S2", "space_group": "P2_12_12_1", "property": "relaxed structure and formation energy", "method": {"name": "r²SCAN+rVV10", "program": "dft", "known_error": "On molecular and organic crystals with hydrogen in our tests, none with a Hubbard U, it put 14 formation energies 0.1 eV per atom below their measured enthalpies, and made volumes 5% too small, on average. Its competing phases and elements may have used any of our builds. Put on one zero, their energies agreed within 0.13 meV per atom in nine of ten, but about one magnetic run in fifty ended in another state."}, "notes": ["The hull is built from a list of measured and predicted phases of these elements, in the same method. Most of those were relaxed by a learned potential and then loosely by DFT, which in a few left the potential's cell as it was.", "The formation energy leaves out zero-point energy, which matters with so much hydrogen, and in our tests those of compounds rich in N–H bonds lay 0.06 to 0.19 eV per atom below their measured enthalpies.", "The cohesive energy is relative to free atoms, and not to free molecules.", "An organic compound can lie far above the hull and still keep, since its bonds change only over high barriers.", "The groups are judged by their atoms' distances, and leave out bonds to metals.", "A label such as C1 counts that element's sites, in the structure's order.", "The formation energy is relative to graphite, H₂ molecules, N₂ molecules and orthorhombic S₈.", "Our list of phases has no other structure of this formula, so none was compared.", "In a crystal of molecules, the gap in r²SCAN+rVV10 was typically 35 to 45% narrower than by G₀W₀ in our tests."], "values": {"formation_energy_eV_per_atom": -0.067, "energy_above_hull_meV_per_atom": 125, "cohesive_energy_eV_per_atom": 5.0, "band_gap_eV": 2.24, "gap_is_direct": false, "least_direct_gap_eV": 2.25, "density_g_per_cm3": 1.66, "volume_Å3_per_atom": 10.45, "magnetic_order": "none", "covalent_groups_of_non_metals_per_formula_unit": {"C8H7N3S2": 1}, "dimensions_of_bonding": 0, "is_polar": false, "nearest_neighbours_Å": {"H–N": 1.01, "C–H": 1.08, "C–N": 1.35, "C–C": 1.37, "C–S": 1.67}, "neighbours": {"C1 and C6": "1 N at 1.36 to 1.38 Å and 2 C at 1.39 to 1.42 Å", "C2": "1 N at 1.37 Å, 1 C at 1.43 Å (N–C–C 116°) and 1 S at 1.67 Å", "C3, C5 and C8": "1 H at 1.08 Å and 2 C at 1.37 to 1.42 Å (C–C–C 119 to 121°)", "C4": "3 C (2 at 1.41 and 1 at 1.43 Å)", "C7": "2 N at 1.35 and 1.36 Å (116° apart) and 1 S at 1.68 Å", "H1, H2 and H5": "1 C at 1.08 Å", "H3": "1 N at 1.01 Å, facing 1 N at 2.26 Å (N–H···N 158°)", "H4 and H7": "1 N at 1.01 to 1.02 Å, facing 1 S at 2.51 to 2.53 Å (N–H···S 132 to 169°)", "H6": "1 N at 1.03 Å, facing 1 S at 2.36 Å (N–H···S 164°)", "N1": "2 H at 1.01 Å (115° apart) and 1 C at 1.36 Å", "N2 and N3": "1 H at 1.02 to 1.03 Å and 2 C at 1.35 to 1.38 Å (C–N–C 124 to 126°)", "S1 and S2": "1 C at 1.67 to 1.68 Å"}, "lowest_mixture_of_other_formulas": [{"formula": "C", "share_of_atoms": 0.358}, {"formula": "(NH4)2S5", "space_group": "P2_1/c", "share_of_atoms": 0.25, "formation_energy_eV_per_atom": -0.3, "structure_is_from": "the Materials Project"}, {"formula": "C3H6N6", "space_group": "P2_1/c", "share_of_atoms": 0.208, "formation_energy_eV_per_atom": -0.23}, {"formula": "(NH4)2S", "space_group": "Fm-3m", "share_of_atoms": 0.183, "formation_energy_eV_per_atom": -0.377, "structure_is_from": "OQMD"}], "energy_above_that_mixture_meV_per_atom": 125}, "structure": {"cell": {"a": 4.408, "b": 8.63, "c": 21.985}, "sites": [["C", "4a", 0.0073, 0.0442, 0.3589], ["C", "4a", 0.0432, 0.8268, 0.1372], ["C", "4a", 0.0672, 0.9505, 0.9519], ["C", "4a", 0.0922, 0.1876, 0.3849], ["C", "4a", 0.1315, 0.9054, 0.3785], ["C", "4a", 0.1537, 0.0937, 0.9255], ["C", "4a", 0.1705, 0.3263, 0.7108], ["C", "4a", 0.1909, 0.8143, 0.9318], ["H", "4a", 0.0997, 0.4509, 0.512], ["H", "4a", 0.0652, 0.7975, 0.3571], ["H", "4a", 0.156, 0.7192, 0.5258], ["H", "4a", 0.0408, 0.3244, 0.9214], ["H", "4a", 0.1183, 0.7045, 0.9508], ["H", "4a", 0.1623, 0.0905, 0.7016], ["H", "4a", 0.2283, 0.5592, 0.7057], ["N", "4a", 0.0304, 0.2274, 0.9473], ["N", "4a", 0.2051, 0.5444, 0.1874], ["N", "4a", 0.2446, 0.8094, 0.1845], ["S", "4a", 0.0203, 0.5049, 0.3892], ["S", "4a", 0.0756, 0.8313, 0.7309]], "relaxed_in": "r²SCAN+rVV10", "before_relaxation": {"source": "a measured one from the Crystallography Open Database", "space_group": "P2_12_12_1", "cell": {"a": 4.419, "b": 8.639, "c": 22.26}, "sites": [["C", "4a", 0.0038, 0.0384, 0.3585], ["C", "4a", 0.0492, 0.821, 0.138], ["C", "4a", 0.0813, 0.9567, 0.9515], ["C", "4a", 0.0853, 0.1808, 0.3841], ["C", "4a", 0.1263, 0.8999, 0.3777], ["C", "4a", 0.1626, 0.0986, 0.9249], ["C", "4a", 0.1707, 0.332, 0.7109], ["C", "4a", 0.2037, 0.8205, 0.9313], ["H", "4a", 0.0597, 0.4553, 0.5163], ["H", "4a", 0.0687, 0.8051, 0.3594], ["H", "4a", 0.0908, 0.7306, 0.5235], ["H", "4a", 0.0956, 0.3232, 0.9315], ["H", "4a", 0.1451, 0.7257, 0.9495], ["H", "4a", 0.1705, 0.1121, 0.6997], ["H", "4a", 0.2364, 0.5509, 0.7028], ["N", "4a", 0.0412, 0.2336, 0.9469], ["N", "4a", 0.2069, 0.5387, 0.1878], ["N", "4a", 0.2477, 0.8031, 0.185], ["S", "4a", 0.0132, 0.4968, 0.3885], ["S", "4a", 0.0752, 0.8368, 0.7313]]}}, "measured": ["Measured at 123 K: a = 4.419 Å, b = 8.639 Å and c = 22.260 Å (Yang et al., Acta Crystallographica E, 2006; COD 2209020). The relaxed volume is 1.6% smaller. In the measured cell, the relaxed fractional coordinates put every atom but H within 0.09 Å of its measured place, and every H within 0.34 Å. A measured place of H is often rough, above all where it was found with X-rays, which hardly see H and put it too near the atom that it is bonded to."], "notes_on_the_results": {"notes": ["DFT reaches this structure both by itself and after a learned potential has taken the relaxation's first steps. No distortion of lower symmetry was looked for, except any that an order of spins or orbitals brings, so the crystal may be unstable against one.", "The strongest bonds, judged by their lengths, form separate C₈H₇N₃S₂ groups, and the shortest contact between those is H–N at 2.26 Å. Between atoms other than H it is N–N at 3.22 Å.", "No moments survive from a start with parallel spins.", "The band gap is indirect, from a point near k = (0.32, 0, 0) to a point near k = (0.21, 0, 0). At their nearest, the two edges' k-points lie 0.15 Å⁻¹ apart. The least direct gap lies at a point near k = (0.27, 0, 0). Here k is in the reciprocal axes of the conventional cell."]}, "run_times": {"relaxation_and_ground_state": ["The learned potential PET-MAD, first guess at the structure, which DFT may not use (80 atoms): 31 s on 4 vCPUs (Intel Xeon).", "r²SCAN+rVV10 single point, 2 runs (80 atoms, 15 k-points, spin-polarised): 24 to 33 s each on 16 vCPUs.", "r²SCAN+rVV10 relaxation, 5 runs (80 atoms): from 27 s (18 k-points, 2 steps) to 91 s (15 k-points, 13 steps) on 16 vCPUs (Intel Xeon), summing to 4.5 min.", "r²SCAN+rVV10 single point with band energies, 3 runs (80 atoms, 18 k-points): from 39 s (bands at 22 k-points) to 56 s (bands at 41 k-points) on 16 vCPUs (Intel Xeon), summing to 2.3 min.", "Together these used 2.1 vCPU-hours."]}}